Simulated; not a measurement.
{"material": "amorphous SiO₂/largely crystalline HfO₂ with an oxide layer of Pm", "family": "dipole layers between amorphous silica and largely crystalline hafnia", "design": {"dopant": "Pm", "codopant": null, "share": 50}, "added_cations_1e14_per_cm2": {"Pm": 7.26}, "method": "Learned potentials made this structure. NEP89 quenched the two films, and PET-MAD relaxed them, and then, with every mass set to 25 u, melted the middle of the stack at 5000 K, held it at 3200 K for 4.5 ps, cooled it to 1400 K in 9 ps and then to 100 K, and relaxed it. r²SCAN in our DFT code at 500 eV (PAW, Γ point, dipole correction) then relaxed it for up to 12 steps, towards 0.12 eV/Å. Atoms tagged 0 stayed where the potentials put them, and those tagged 2 moved as one body. The undoped stacks' and crystalline oxides' values were calculated beforehand in our DFT code, with the same PAW files. A threshold shift is the vacuum step of a blank, which is the same stack with a layer of HfO₂, less this stack's. The learned potential is poor for open 4f shells, so it melted La in place of Pm, and only the DFT relaxation tells the two apart. There Pm is trivalent, with its 4f electrons held in the core, so their levels are left out of the gap.", "check_against_measurements": "This method missed its check: for six elements, differences between mean shifts were 0.32 V off, where 0.25 was allowed and predicting no change gives 0.44. That supports a large change's direction, and not its size. The other quantities are unchecked. No measured shift was compared for Pm.", "limits": "There is no silicon channel, gate metal or fixed charge, and the layer was put at the interface by hand. The potentials have no explicit long-range electrostatics. PET-MAD's energies favour large dipoles more than r²SCAN's do, so it probably exaggerates differences between layers. The slab's free faces can set its gap. The melt's height is fixed by an assumed volume for each oxide, which the added thickness mostly repeats.", "note": "This is one small glass. Its step scatters from glass to glass by 0.6 to 1.2 V, depending on the layer, so only the mean of many is a prediction. A state's shares are as our DFT code divides it among the atoms, and another division would give other shares.", "caution": "Some of these results are doubtful; see the notes after them.", "zero_of_the_shifts": "The blank only adds HfO₂ to HfO₂, which should shift nothing, yet its vacuum step lies 0.26 ± 0.05 V from that of the stack with no layer, for an unknown cause. So the zero of these shifts is unsure by about that much, and those from the blank were mostly more negative than the measured ones.", "threshold_shift_of_all_cells_V": {"mean": -0.532, "standard_error": 0.08, "cells": 127, "mean_from_the_stack_with_no_layer": -0.267}, "r2SCAN": {"vacuum_step_hafnia_less_silica_eV": -0.833, "slab_gap_eV": 4.201, "highest_filled_state_shares": {"O": 0.95, "Si": 0.0, "Hf": 0.05, "Pm": 0.0}, "lowest_empty_state_shares": {"O": 0.52, "Si": 0.02, "Hf": 0.26, "Pm": 0.19}, "threshold_shift_V": -0.811, "largest_force_left_eV_per_angstrom": 0.146, "dopants": {"Pm": {"effective_coordination_number": 5.59, "oxygen_bond_angstrom": 2.385, "share_of_its_oxygens_on_Si": 0.38, "share_of_its_oxygens_on_Hf": 0.59}}, "Si_O_Si_bridges": 44, "oxygens_on_one_Si": 8, "O_O_bonds": 0}, "structure_from_the_learned_potentials": {"cell_angstrom": [10.5, 10.5, 29.0], "elements": "O Si Si O O Si Si O O Si O O Si O O O O O Si O O O O O O O O O Si O O Si O O O Si Si O O O Si O O O Si O O Si O O Si Si Si O Si O O O O Si O O Si Si Si O Si Si O O O O O O Hf O Hf Hf O O O O Hf Hf O Hf O O O O O O Hf Hf O O Hf Hf O O Hf O O Hf Hf O O O O Hf Hf O O Hf O O Hf O O O O O Hf O O Hf O Hf O Hf O O O O Hf O O O Hf O O O O Hf O Pm Pm O Pm O O O Pm Pm O Pm O O O O O O Pm Pm", "tags": "01110100000101101000111101010101000000001111011110100011100101011101100111221122212122111222121122112212222111121121112212121211122222121122112111111111111111111111", "positions_angstrom": [[0.079, 10.281, 7.477], [8.992, 1.9, 10.644], [7.542, 5.669, 10.748], [1.289, 3.53, 9.597], [1.404, 2.57, 7.273], [6.835, 3.325, 8.914], [5.028, 10.358, 6.841], [2.867, 2.865, 5.163], [10.083, 4.404, 7.497], [9.795, 4.608, 5.885], [2.537, 8.238, 8.245], [7.805, 2.319, 9.679], [1.362, 2.436, 5.652], [1.176, 7.169, 12.402], [3.846, 2.502, 11.648], [9.0, 10.304, 5.318], [8.586, 6.888, 10.441], [5.268, 10.115, 8.42], [1.043, 3.939, 8.073], [8.203, 4.44, 5.534], [8.588, 9.36, 9.403], [5.204, 8.174, 9.971], [0.347, 8.541, 9.975], [1.608, 4.656, 11.871], [4.459, 1.349, 6.538], [0.889, 9.254, 13.767], [0.972, 0.906, 5.261], [3.436, 9.729, 10.846], [0.024, 10.211, 5.839], [7.902, 5.542, 15.834], [4.045, 9.175, 6.308], [5.224, 2.162, 10.978], [6.815, 3.069, 7.317], [0.403, 8.743, 5.318], [2.076, 5.134, 7.678], [9.358, 0.05, 8.529], [3.682, 5.298, 7.9], [0.218, 3.483, 5.125], [10.279, 6.094, 5.435], [7.656, 1.917, 5.198], [4.738, 6.711, 10.461], [7.927, 4.864, 12.122], [5.943, 4.702, 13.888], [1.299, 2.105, 12.114], [0.621, 7.326, 6.058], [4.21, 5.586, 9.412], [8.56, 1.01, 11.906], [4.791, 9.794, 9.993], [5.609, 0.543, 10.81], [2.228, 7.192, 5.848], [1.943, 6.183, 11.406], [4.264, 2.882, 6.009], [7.805, 0.562, 6.063], [8.265, 0.832, 7.608], [0.014, 8.002, 13.225], [5.403, 2.948, 9.566], [7.327, 4.818, 9.383], [6.435, 10.212, 6.059], [4.238, 3.925, 7.266], [7.028, 3.829, 13.086], [4.31, 6.599, 7.146], [1.501, 6.371, 9.866], [3.308, 7.849, 6.856], [0.91, 3.317, 11.149], [1.174, 7.662, 8.914], [9.976, 1.03, 9.668], [7.058, 3.302, 5.746], [9.304, 8.363, 10.489], [6.072, 6.203, 11.226], [5.545, 3.432, 5.129], [0.199, 7.421, 7.643], [9.78, 3.252, 11.114], [4.301, 7.133, 14.599], [6.696, 4.991, 18.178], [4.208, 3.796, 22.35], [0.326, 3.798, 23.824], [5.515, 9.005, 19.615], [2.707, 7.518, 18.53], [5.623, 5.55, 21.867], [3.093, 5.545, 22.062], [2.768, 0.294, 23.872], [2.268, 0.712, 16.815], [6.871, 2.045, 23.45], [10.43, 5.597, 19.689], [8.345, 5.546, 22.062], [6.872, 9.044, 23.45], [9.444, 0.4, 20.202], [8.535, 10.41, 14.901], [3.971, 9.155, 18.339], [8.017, 7.294, 23.874], [5.576, 3.798, 23.822], [5.62, 2.048, 21.864], [5.325, 5.646, 19.483], [1.622, 9.043, 23.451], [0.828, 2.145, 18.608], [9.67, 5.809, 17.838], [1.622, 5.544, 23.452], [4.209, 7.296, 22.351], [2.106, 4.863, 15.005], [6.614, 7.297, 19.224], [1.622, 2.045, 23.45], [0.326, 0.298, 23.823], [6.245, 0.722, 16.081], [9.459, 3.796, 22.35], [9.458, 7.297, 22.35], [0.326, 7.3, 23.826], [0.371, 2.049, 21.866], [1.758, 5.96, 19.331], [0.7, 2.369, 14.93], [7.759, 9.903, 16.763], [7.788, 6.669, 17.544], [3.094, 9.044, 22.062], [2.081, 7.188, 16.652], [0.423, 1.574, 16.725], [8.018, 0.294, 23.872], [9.549, 3.83, 20.175], [4.247, 1.138, 16.23], [4.735, 3.782, 20.144], [2.767, 7.292, 23.874], [3.094, 2.047, 22.061], [5.823, 8.966, 13.143], [8.344, 9.046, 22.062], [3.412, 6.016, 15.892], [2.768, 3.795, 23.875], [9.736, 7.016, 14.209], [9.458, 0.296, 22.349], [4.581, 0.308, 20.32], [9.288, 2.156, 19.108], [8.907, 8.406, 17.783], [4.207, 0.296, 22.349], [5.576, 0.3, 23.823], [0.373, 5.55, 21.867], [8.344, 2.047, 22.06], [5.575, 7.299, 23.825], [9.861, 9.133, 19.341], [0.372, 9.049, 21.866], [7.904, 2.96, 14.137], [4.191, 7.289, 20.187], [6.873, 5.544, 23.451], [5.623, 9.049, 21.867], [6.802, 10.101, 18.638], [9.556, 7.321, 20.22], [8.018, 3.794, 23.874], [5.614, 2.016, 19.706], [9.382, 2.982, 17.082], [10.28, 5.114, 15.613], [6.668, 0.495, 13.516], [4.434, 2.986, 15.691], [10.266, 0.786, 13.448], [9.531, 0.349, 17.602], [6.942, 8.091, 16.251], [7.314, 2.35, 18.789], [3.452, 9.043, 13.11], [6.969, 3.393, 16.39], [1.27, 8.993, 18.963], [2.485, 0.583, 19.19], [4.378, 1.755, 18.212], [6.354, 2.679, 12.098], [4.165, 6.028, 17.83], [3.508, 6.688, 11.572], [9.425, 8.672, 12.1], [3.93, 0.603, 14.273], [2.995, 2.991, 13.685], [6.667, 7.014, 14.116]]}, "structure_after_r2SCAN": {"cell_angstrom": [10.5, 10.5, 29.0], "elements": "O Si Si O O Si Si O O Si O O Si O O O O O Si O O O O O O O O O Si O O Si O O O Si Si O O O Si O O O Si O O Si O O Si Si Si O Si O O O O Si O O Si Si Si O Si Si O O O O O O Hf O Hf Hf O O O O Hf Hf O Hf O O O O O O Hf Hf O O Hf Hf O O Hf O O Hf Hf O O O O Hf Hf O O Hf O O Hf O O O O O Hf O O Hf O Hf O Hf O O O O Hf O O O Hf O O O O Hf O Pm Pm O Pm O O O Pm Pm O Pm O O O O O O Pm Pm", "tags": "01110100000101101000111101010101000000001111011110100011100101011101100111221122212122111222121122112212222111121121112212121211122222121122112111111111111111111111", "positions_angstrom": [[0.079, 10.281, 7.477], [9.026, 1.981, 10.595], [7.515, 5.74, 10.663], [1.363, 3.512, 9.567], [1.404, 2.57, 7.273], [6.809, 3.377, 8.902], [5.028, 10.358, 6.841], [2.867, 2.865, 5.163], [10.083, 4.404, 7.497], [9.795, 4.608, 5.885], [2.537, 8.238, 8.245], [7.827, 2.424, 9.665], [1.362, 2.436, 5.652], [1.057, 7.067, 12.344], [3.844, 2.713, 11.701], [9.0, 10.304, 5.318], [8.6, 6.913, 10.363], [5.268, 10.115, 8.42], [1.043, 3.939, 8.073], [8.203, 4.44, 5.534], [8.586, 9.375, 9.386], [5.144, 8.238, 9.982], [0.362, 8.568, 9.951], [1.666, 4.611, 11.85], [4.459, 1.349, 6.538], [0.94, 9.223, 13.618], [0.972, 0.906, 5.261], [3.35, 9.815, 10.764], [0.024, 10.211, 5.839], [7.659, 5.701, 15.544], [4.045, 9.175, 6.308], [5.162, 2.256, 10.993], [6.815, 3.069, 7.317], [0.403, 8.743, 5.318], [2.076, 5.134, 7.678], [9.358, 0.05, 8.529], [3.682, 5.298, 7.9], [0.218, 3.483, 5.125], [10.279, 6.094, 5.435], [7.656, 1.917, 5.198], [4.701, 6.765, 10.443], [7.915, 4.9, 11.996], [5.843, 4.834, 13.695], [1.335, 2.009, 11.972], [0.621, 7.326, 6.058], [4.208, 5.611, 9.407], [8.604, 1.078, 11.851], [4.74, 9.859, 9.98], [5.524, 0.631, 10.81], [2.228, 7.192, 5.848], [1.921, 6.158, 11.377], [4.264, 2.882, 6.009], [7.805, 0.562, 6.063], [8.265, 0.832, 7.608], [-0.012, 7.989, 13.165], [5.385, 2.997, 9.562], [7.255, 4.905, 9.297], [6.435, 10.212, 6.059], [4.238, 3.925, 7.266], [6.973, 3.949, 12.989], [4.31, 6.599, 7.146], [1.462, 6.343, 9.84], [3.308, 7.849, 6.856], [0.972, 3.286, 11.102], [1.176, 7.655, 8.908], [9.977, 1.068, 9.631], [7.058, 3.302, 5.746], [9.316, 8.378, 10.451], [6.07, 6.306, 11.193], [5.545, 3.432, 5.129], [0.199, 7.421, 7.643], [9.841, 3.313, 11.065], [4.143, 7.238, 14.277], [6.501, 5.27, 17.857], [4.108, 4.237, 21.936], [0.226, 4.24, 23.411], [5.478, 9.42, 19.207], [2.628, 8.087, 18.126], [5.523, 5.992, 21.454], [2.993, 5.987, 21.648], [2.668, 0.736, 23.459], [2.17, 1.025, 16.544], [6.771, 2.486, 23.037], [10.373, 6.023, 19.273], [8.245, 5.988, 21.649], [6.772, 9.486, 23.037], [9.319, 0.802, 19.819], [8.616, 10.556, 14.593], [4.001, 9.679, 17.811], [7.917, 7.736, 23.461], [5.476, 4.24, 23.409], [5.52, 2.49, 21.451], [5.159, 6.071, 19.085], [1.522, 9.485, 23.038], [0.712, 2.474, 18.274], [9.58, 5.979, 17.423], [1.522, 5.986, 23.039], [4.109, 7.738, 21.938], [1.843, 4.955, 14.991], [6.499, 7.64, 18.825], [1.522, 2.486, 23.037], [0.226, 0.74, 23.41], [6.223, 0.79, 15.658], [9.359, 4.237, 21.937], [9.358, 7.739, 21.937], [0.226, 7.742, 23.413], [0.271, 2.491, 21.453], [1.66, 6.519, 18.883], [0.542, 2.431, 14.576], [7.763, 10.054, 16.396], [7.714, 6.887, 17.201], [2.994, 9.486, 21.649], [2.032, 7.809, 16.26], [0.297, 1.772, 16.428], [7.918, 0.736, 23.46], [9.452, 4.259, 19.784], [4.225, 1.111, 15.968], [4.536, 4.214, 19.764], [2.667, 7.734, 23.461], [2.994, 2.489, 21.648], [5.766, 9.135, 13.02], [8.244, 9.488, 21.649], [3.087, 6.339, 15.638], [2.668, 4.236, 23.462], [9.656, 7.06, 14.143], [9.358, 0.738, 21.936], [4.504, 0.738, 19.904], [9.177, 2.576, 18.779], [8.883, 8.61, 17.426], [4.107, 0.738, 21.936], [5.476, 0.741, 23.41], [0.273, 5.992, 21.454], [8.244, 2.488, 21.647], [5.475, 7.74, 23.412], [9.795, 9.559, 18.932], [0.272, 9.49, 21.453], [7.885, 3.216, 14.107], [4.078, 7.796, 19.75], [6.773, 5.986, 23.038], [5.523, 9.49, 21.454], [6.865, 10.376, 18.266], [9.489, 7.72, 19.801], [7.918, 4.236, 23.461], [5.477, 2.493, 19.332], [9.245, 3.184, 16.739], [9.9, 4.987, 15.248], [6.774, 0.591, 13.297], [4.478, 2.941, 15.303], [10.376, 0.681, 13.207], [9.498, 0.516, 17.282], [6.876, 8.278, 15.902], [7.189, 2.686, 18.418], [3.44, 9.172, 12.979], [6.667, 3.629, 16.105], [1.254, 9.538, 18.654], [2.443, 1.065, 18.795], [4.32, 2.155, 17.801], [6.371, 2.7, 12.071], [3.999, 6.411, 17.441], [3.455, 6.747, 11.525], [9.421, 8.718, 12.049], [3.581, 0.653, 14.11], [2.802, 3.022, 13.679], [6.42, 7.12, 13.938]]}, "notes_on_the_results": {"known_limit": "Where our DFT code holds a lanthanide's 4f shell in the core, it uses pslibrary's PAW files with an added f projector. That projector was set by agreement with VASP, so a repeat in VASP isn't wholly independent. "}, "run_times": ["melt and quench of 2 cells with the learned potential PET-MAD, 64 runs (164 atoms): 2,072 to 5,028 s each on 4 vCPUs (AMD EPYC, Intel Xeon).", "r²SCAN relaxation in our DFT code, 128 runs (164 atoms): 156 to 1,005 s each on 16 vCPUs (AMD EPYC, Intel Xeon).", "HSE06 single point in our DFT code, 4 runs (164 atoms): 430 to 716 s each on 16 vCPUs (AMD EPYC, Intel Xeon)."]}